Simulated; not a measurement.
{"formula": "Ca7Cu17O24", "space_group": "Pmm2", "property": "magnetic ground state among collinear orders", "method": {"name": "r²SCAN+U (U = 3 eV on Cu)", "program": "dft", "known_error": "It can choose the wrong order, or give one to a crystal that really has none, and on three antiferromagnets of divalent Cu in our tests, r²SCAN with a U made the strongest coupling 1.3 to 1.9 times the measured one. Its competing phases and elements may have used any of our builds. Put on one zero, their energies agreed within 0.13 meV per atom in nine of ten, but about one magnetic run in fifty ended in another state."}, "notes": ["The moments are spins alone, and a site's is that within a sphere whose radius is about 0.4 of its atom's shortest bond.", "A label such as Cu1 counts that element's sites, in the structure's order.", "In our tests on ten oxides and oxychlorides of divalent Cu, the gap in r²SCAN with a U missed measured ones by 0.4 eV on average, and was from 1.0 too narrow to 0.4 too wide."], "caution": "Some of these results are doubtful; see the notes after them.", "structure": {"cell": {"a": 9.999, "b": 16.209, "c": 3.486}, "sites": [["Ca", "1a", 0, 0, 0], ["Ca", "2g", 0, 0.2528, 0.0211], ["Ca", "2h", 0.5, 0.1273, 0.2859], ["Ca", "2h", 0.5, 0.3764, 0.3195], ["Cu", "1b", 0, 0.5, 0.1042], ["Cu", "2e", 0.3334, 0, 0.7949], ["Cu", "2f", 0.3259, 0.5, 0.8331], ["Cu", "4i", 0.1587, 0.3798, 0.5176], ["Cu", "4i", 0.1655, 0.1262, 0.5004], ["Cu", "4i", 0.3295, 0.2525, 0.7997], ["O", "1c", 0.5, 0, 0.0491], ["O", "1d", 0.5, 0.5, 0.0452], ["O", "2e", 0.1684, 0, 0.526], ["O", "2f", 0.1501, 0.5, 0.628], ["O", "2g", 0, 0.1253, 0.2419], ["O", "2g", 0, 0.3855, 0.2045], ["O", "2h", 0.5, 0.2535, 0.0345], ["O", "4i", 0.1629, 0.2532, 0.5323], ["O", "4i", 0.326, 0.3766, 0.7861], ["O", "4i", 0.3315, 0.1268, 0.7639]], "relaxed_in": "r²SCAN+U (U = 3 eV on Cu)", "starting_structure": "a calculated one from the Materials Project"}, "values": {"magnetic_order": "antiferromagnetic", "kind_of_order_is_decided_in_this_method": true, "net_moment_μB_per_formula_unit": 0.0, "site_moments_μB": {"Cu1": [0.69, -0.69], "Cu2": [0.6, -0.6], "Cu3": [0.58, -0.58], "Cu4": [0.62, -0.62], "Cu5": [0.6, -0.6], "Cu6": [0.6, -0.6], "O3": [0.06, -0.06], "O4": [0.08, -0.08], "O5": [0.11, -0.11], "O6": [0.18, -0.18, 0.06, -0.06], "O8": [0.06, -0.06], "O9": [0.07, -0.07], "O10": [0.06, -0.06]}, "list_of_orders": [{"order": "the ground state's order (spins opposed in half of the Cu3–Cu4 pairs at 2.81 Å, half of the Cu2–Cu5 pairs at 2.86 Å, none of the Cu4–Cu4 pairs at 3.20 Å, half of the Cu1–Cu4 pairs at 3.25 Å, all of the Cu4–Cu4 pairs at 3.86 Å, all of the Cu3–Cu6 pairs at 4.03 Å and all of the Cu2–Cu6 pairs at 4.10 Å)", "energy_meV_per_magnetic_atom": -96}, {"order": "spins opposed in half of the Cu3–Cu4 pairs at 2.81 Å, half of the Cu2–Cu5 pairs at 2.86 Å, all of the Cu4–Cu4 pairs at 3.20 Å, half of the Cu1–Cu4 pairs at 3.25 Å, all of the Cu4–Cu4 pairs at 3.86 Å, all of the Cu3–Cu6 pairs at 4.03 Å and all of the Cu2–Cu6 pairs at 4.10 Å", "energy_meV_per_magnetic_atom": -95}, {"order": "spins opposed in all of the Cu3–Cu4 pairs at 2.81 Å, none of the Cu2–Cu5 pairs at 2.86 Å, none of the Cu4–Cu4 pairs at 3.20 Å, all of the Cu1–Cu4 pairs at 3.25 Å, none of the Cu4–Cu4 pairs at 3.86 Å, all of the Cu3–Cu6 pairs at 4.03 Å and all of the Cu2–Cu6 pairs at 4.10 Å", "energy_meV_per_magnetic_atom": -74}, {"order": "parallel spins", "energy_meV_per_magnetic_atom": 0}]}, "ground_state": {"method": "r²SCAN+U", "program": "dft", "energy_above_hull_meV_per_atom": 39}, "notes_on_the_results": {"notes": ["By their coarse meshes of k-points, the list's energies can be several meV off.", "Spins are opposed in half of the Cu3–Cu4 pairs at 2.79 Å and in half of the Cu5–Cu6 pairs at 2.82 Å. The pairs that O bridges at over 140° are Cu–O–Cu at 3.90 to 4.13 Å (152 to 175°), all opposed.", "This is the lowest state found from 52 collinear starts. The list's distances and energies, per Cu, are from rougher runs with fewer k-points, on the structure relaxed from parallel spins. With the two compared states relaxed and with the full k-points, this state lies 105 meV per Cu below parallel spins. The list leaves out further states, from −74 up.", "The electrons with a U may settle in several states, and this is the lowest that a search found in this cell."]}}